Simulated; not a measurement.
{"formula": "Zr2ON2", "space_group": "P1", "property": "refractive index and optical absorption", "method": {"name": "r²SCAN by independent particles, moved to HSE06's gap, without excitons, local fields, phonons or spin–orbit coupling", "program": "dft", "known_error": "In our tests on 54 crystals with direct gaps over 1.2 eV, it missed the refractive index measured below the gap by 3% on average, while Abbe numbers were about a quarter too high, and absorption near the edge was often only half the measured."}, "notes": ["The onsets share the error of HSE06's gap. In our tests on 150 semiconductors to which it gave 1 to 4 eV, HSE06 missed the measured gap by 0.3 eV on average, and was up to about 1 eV too narrow in ionic ones.", "The remaining notes are on the crystal's structure and ground state.", "The gap in r²SCAN is typically 20 to 30% too narrow, by our tests."], "values": {"refractive_index_at_long_wavelengths": 2.57, "electronic_permittivity": 6.59, "refractive_index_at_589_nm": 2.7, "refractive_index_at_589_nm_by_polarisation": {"at 43° from c": 2.67, "at 36° from b": 2.7, "at 46° from a": 2.72}, "birefringence_at_long_wavelengths": 0.034, "birefringence_at_589_nm": 0.043, "abbe_number": 16, "onset_of_direct_absorption_at_1_per_μm_eV": 3.36, "onset_above_band_gap_eV": 0.49, "onset_of_direct_absorption_at_10_per_μm_eV": 3.92, "direct_absorption_at_589_nm_per_μm": 0, "efficiency_of_an_ideal_solar_cell_0.5_μm_thick_by_direct_absorption_percent": 2.2}, "structure": {"cell": {"a": 8.774, "b": 8.785, "c": 8.788, "alpha": 109.33, "beta": 109.42, "gamma": 109.57}, "sites": [["Zr", "1a", 0, 0, 0], ["Zr", "1a", 0.0009, 0.4996, 0.4982], ["Zr", "1a", 0.0325, 0.7921, 0.2606], ["Zr", "1a", 0.2162, 0.76, 0.9713], ["Zr", "1a", 0.2452, 0.0415, 0.788], ["Zr", "1a", 0.2608, 0.5471, 0.3044], ["Zr", "1a", 0.2993, 0.2659, 0.5469], ["Zr", "1a", 0.4742, 0.7239, 0.7616], ["Zr", "1a", 0.4998, 0.0092, 0.5067], ["Zr", "1a", 0.512, 0.5285, 0.0211], ["Zr", "1a", 0.5283, 0.2897, 0.2566], ["Zr", "1a", 0.7173, 0.7691, 0.475], ["Zr", "1a", 0.7475, 0.977, 0.2198], ["Zr", "1a", 0.7566, 0.4806, 0.7247], ["Zr", "1a", 0.7872, 0.2608, 0.0491], ["Zr", "1a", 0.9647, 0.2255, 0.7516], ["O", "1a", 0.0393, 0.0607, 0.2806], ["O", "1a", 0.0423, 0.2836, 0.036], ["O", "1a", 0.2314, 0.2816, 0.7739], ["O", "1a", 0.2388, 0.7825, 0.7346], ["O", "1a", 0.2801, 0.7779, 0.2372], ["O", "1a", 0.5365, 0.2708, 0.9872], ["O", "1a", 0.729, 0.249, 0.7816], ["O", "1a", 0.7798, 0.5627, 0.5269], ["N", "1a", 0.014, 0.4763, 0.7462], ["N", "1a", 0.2266, 0.4616, 0.4955], ["N", "1a", 0.2618, 0.9985, 0.5411], ["N", "1a", 0.2769, 0.0429, 0.0489], ["N", "1a", 0.4545, 0.4933, 0.2327], ["N", "1a", 0.4671, 0.7499, 0.0211], ["N", "1a", 0.4954, 0.2425, 0.4667], ["N", "1a", 0.5096, 0.7846, 0.5502], ["N", "1a", 0.5469, 0.5211, 0.783], ["N", "1a", 0.7339, 0.9814, 0.9652], ["N", "1a", 0.7437, 0.0292, 0.4793], ["N", "1a", 0.7612, 0.2437, 0.2797], ["N", "1a", 0.7753, 0.7426, 0.2476], ["N", "1a", 0.9587, 0.7411, 0.9785], ["N", "1a", 0.9716, 0.966, 0.7366], ["N", "1a", 0.9947, 0.5443, 0.2676]], "relaxed_in": "r²SCAN", "starting_structure": "a calculated one from the Materials Project"}, "ground_state": {"method": "r²SCAN", "program": "dft", "energy_above_hull_meV_per_atom": 0, "magnetic_order": "none"}, "notes_on_the_results": {"notes": ["Every transition is moved up by 0.72 eV, which makes the least direct gap 2.95 eV, as in HSE06. The band gap in HSE06 is 2.87 eV, and without phonons nothing is absorbed between the two.", "The transition across r²SCAN's least direct gap, at Γ, is weak: its Kane energy 2|p|²/m is 0.01 eV, as a mean over polarisations. The first transition at that point whose mean Kane energy is 1 eV or more lies 1.23 eV higher.", "Direct absorption that is under 1 per μm, but can still matter in a thick piece, begins at the least direct gap of 2.95 eV.", "Some polarisation reaches 1 per μm at 3.31 eV, and at 3.59 eV all of them do, a spread of 0.28 eV. The first polarisation lies nearly perpendicular to the ac plane and the last at 40° from a, 83° apart.", "Up to 10 eV, the mean ε₂, smoothed by 0.1 eV, has a peak of 8.3 at 4.9 eV.", "Sunlight (AM1.5G) offers 2.6 mA/cm² above the band gap of 2.87 eV, of which a film 500 nm thick on a mirror, with no reflection at its front, absorbs 0.9 by direct transitions. With only the radiative loss of a perfect absorber with that gap, a film's efficiency would be 2.2%."]}, "run_times": {"this_property": ["HSE06 single point with band energies (40 atoms, 3×3×3 k-mesh, bands at 9 k-points): 2.5 min on 32 vCPUs (Intel Xeon).", "r²SCAN single point with independent-particle optics (40 atoms, 48 k-points, 354 bands, k·p interpolation between the k-points): 3.2 min on 16 vCPUs (Intel Xeon).", "r²SCAN single point with independent-particle optics (40 atoms, 48 k-points, 1 k-point for the optics, 136 empty bands): 99 s on 16 vCPUs (Intel Xeon).", "Together these used 2.6 vCPU-hours."]}}